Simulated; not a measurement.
{"formula": "Cs2UBr6", "space_group": "Fm-3m", "property": "phonon spectrum", "method": {"name": "harmonic phonons by finite displacements in r²SCAN+U", "program": "The DFT code for the forces and phonopy 4.13 for the interpolation, with our own scripts for the force constants and sums", "known_error": "In our tests of r²SCAN on magnetic insulators, mostly with a U, the highest optical frequency at Γ, without any longitudinal shift, was typically 1% from the measured one and at worst 35% (17 crystals), and the entropy, which lacks the spins' part, up to 22% too low (4)."}, "notes": ["The force constants are from frozen waves at 6 distinct wavevectors, on a superlattice that is at least 15 Å across.", "Its magnetic state has less symmetry than its space group, as has any distortion that comes with it, which can split modes, and where it makes two kinds of one named point, the softer is listed.", "The LO–TO splitting is from Born charges and ε∞ found by perturbation theory with PBEsol+U, on the crystal as relaxed in PBEsol+U, with a U of 4 eV on uranium, so the longitudinal modes and the highest frequency are less sure than the rest.", "The optical frequencies at Γ are without the shift of the longitudinal modes.", "The sums over the modes are given whether or not the crystal survives to each temperature, and leave out anharmonicity, thermal expansion and the spins' part.", "An instability between the calculated wavevectors could be missed, as could a weak one to a uniform strain.", "The Debye temperature is that of a Debye spectrum with the same mean frequency, and can lie far from the usual one, which rests on the sound waves.", "The dispersion's lines are in the reciprocal axes of the conventional cell, and run from Γ up to the wave that doubles the primitive cell. A point with * is interpolated, which is least sure for the lowest branches, and can make a real mode imaginary. At ζ = 0 the longitudinal modes have their shift for that direction. The moments make some equivalent directions unlike. Each line is only one of those, and its indices don't say which.", "The vibrations are calculated without spin–orbit coupling, which can shift them with such heavy atoms.", "The remaining notes are on the crystal's structure and ground state.", "The ground state's moments on uranium are the spins alone, without the orbital moments that spin–orbit coupling brings. The real moments on uranium, and their order, may be quite different, or they may vanish.", "In our tests on UO₂, CeO₂ and CeF₃, the gap in r²SCAN+U was about 1 to 3 eV too narrow (against the measured gaps in Chen and Kaltsoyannis, J. Phys. Chem. C 126, 11426, 2022; Lukens et al., Chemical Science, 2023; and Itoh et al., Journal of Luminescence, 2009).", "With spin–orbit coupling a gap in r²SCAN+U is usually too narrow, so it needn't be nearer the real one than the gap without.", "r²SCAN+U can choose the wrong magnetic order, or give one to a crystal that really has none.", "With a U, an order of the f orbitals can distort a crystal far more than it really does."], "caution": "Some of these results are doubtful; see the notes after them.", "structure": {"cell": {"a": 11.227}, "sites": [["Cs", "8c", 0.25, 0.25, 0.25], ["U", "4a", 0, 0, 0], ["Br", "24e", 0.2482, 0, 0]], "relaxed_in": "r²SCAN+U (U = 1 eV on uranium)", "starting_structure": "a calculated one from the Materials Project"}, "values": {"has_imaginary_modes": false, "highest_frequency_cm-1": 207, "optical_frequencies_at_gamma_cm-1": [17, 17, 19, 38, 39, 39, 40, 41, 41, 54, 54, 54, 78, 78, 78, 79, 79, 80, 144, 144, 186, 186, 187, 189], "highest_longitudinal_frequency_at_gamma_cm-1": 205, "frequencies_at_zone_boundary_cm-1": {"L": [18, 18, 29, 29, 31, 38, 39, 40, 40, 41, 41, 47, 49, 58, 59, 75, 75, 76, 76, 79, 84, 151, 151, 180, 183, 184, 205], "X": [19, 26, 27, 32, 32, 35, 39, 41, 42, 44, 45, 49, 55, 56, 57, 71, 72, 77, 77, 78, 82, 144, 165, 183, 186, 188, 191]}, "dispersion_cm-1": {"(ζ, 0, 0)": {"ζ = 0": [0, 0, 0, 17, 17, 19, 38, 39, 39, 40, 41, 52, 54, 54, 54, 78, 78, 79, 79, 80, 84, 145, 145, 186, 187, 188, 204], "ζ = 1/2*": [17, 17, 19, 27, 29, 30, 36, 37, 38, 42, 42, 50, 54, 55, 56, 75, 76, 78, 78, 81, 81, 144, 154, 185, 186, 188, 198], "ζ = 1": [19, 26, 27, 32, 32, 35, 39, 41, 42, 44, 45, 49, 55, 56, 57, 71, 72, 77, 77, 78, 82, 144, 165, 183, 186, 188, 191]}, "(ζ, ζ, 0)": {"ζ = 0": [0, 0, 0, 17, 17, 19, 38, 39, 39, 40, 41, 52, 54, 54, 54, 78, 78, 79, 79, 80, 84, 145, 145, 186, 187, 189, 203], "ζ = 1/2*": [18, 24, 29, 29, 31, 33, 36, 38, 40, 42, 43, 48, 53, 56, 58, 74, 75, 76, 77, 80, 82, 150, 151, 182, 184, 188, 200], "ζ = 1": [19, 26, 27, 32, 32, 35, 39, 41, 42, 44, 45, 49, 55, 56, 57, 71, 72, 77, 77, 78, 82, 144, 165, 183, 186, 188, 191]}, "(ζ, ζ, ζ)": {"ζ = 0": [0, 0, 0, 17, 17, 19, 38, 39, 39, 40, 41, 52, 54, 54, 54, 78, 78, 79, 79, 80, 84, 145, 145, 186, 187, 189, 203], "ζ = 1/4*": [12, 13, 24, 24, 25, 26, 37, 38, 38, 41, 42, 51, 52, 56, 57, 76, 76, 78, 78, 79, 84, 148, 148, 183, 186, 186, 204], "ζ = 1/2": [18, 18, 29, 29, 31, 38, 39, 40, 40, 41, 41, 47, 49, 58, 59, 75, 75, 76, 76, 79, 84, 151, 151, 180, 183, 184, 205]}}, "density_of_states": {"bin_width_cm-1": 20, "percent_of_modes": [4, 27, 25, 17, 5, 0, 0, 7, 0, 13, 2]}, "mean_frequency_cm-1": 78, "mean_frequency_by_element_cm-1": {"Cs": 39, "U": 102, "Br": 86}, "debye_temperature_of_the_mean_frequency_K": 149, "widest_gap_cm-1": 60, "branch_groups": [{"branches": 15, "range_cm-1": [0, 59], "kinetic_energy_percent": {"Br": 53, "Cs": 40}}, {"branches": 6, "range_cm-1": [71, 84], "kinetic_energy_percent": {"Br": 88, "U": 11}}, {"branches": 2, "range_cm-1": [144, 165], "kinetic_energy_percent": {"Br": 99}}, {"branches": 4, "range_cm-1": [180, 207], "kinetic_energy_percent": {"Br": 71, "U": 29}}], "zero_point_energy_meV_per_atom": 14.4, "vibrational_free_energy_meV_per_atom": {"50 K": 11, "100 K": -1, "200 K": -42, "298 K": -94, "600 K": -298, "1000 K": -629}, "vibrational_entropy_J_per_K_mol_atoms": {"50 K": 16.4, "100 K": 30.0, "200 K": 46.0, "298 K": 55.7, "600 K": 73.0, "1000 K": 85.7}, "isochoric_heat_capacity_J_per_K_mol_atoms": {"50 K": 17.1, "100 K": 21.8, "200 K": 24.0, "298 K": 24.5, "600 K": 24.8, "1000 K": 24.9}, "isochoric_specific_heat_at_298_K_J_per_g_K": 0.224, "mean_on_site_force_constant_N_per_m": {"Cs": 13, "U": 220, "Br": 50}, "rms_displacement_along_one_axis_at_298_K_Å": {"Cs": 0.218, "U": 0.156, "Br": 0.218}, "rms_displacement_along_one_axis_at_0_K_Å": {"Cs": 0.059, "U": 0.038, "Br": 0.062}}, "measured": ["Measured: highest zone-centre phonon 197 cm⁻¹ (A1g mode)."], "ground_state": {"method": "r²SCAN+U", "program": "dft", "energy_above_hull_meV_per_atom": 0, "magnetic_order": "ferromagnetic", "kind_of_order_is_decided_in_this_method": false}, "notes_on_the_results": {"notes": ["The zone's boundary is listed only where a wave doubles the cell. The softest mode there has 49% of its kinetic energy on Br, 29% on U and 21% on Cs, and moves the atoms mostly across the wavevector.", "The forces are those of its calculated ferromagnetic order at 0 K.", "Its d or f orbitals are ordered, and how its modes split depends on which of their states the search found.", "The remaining notes are on the crystal's structure and ground state.", "The crystal's relaxation began in space group I4/mmm with 9 atoms in the primitive cell, and ended within 0.03 Å of the higher symmetry of space group Fm-3m.", "The magnetic order is undecided, since the lowest states are too close to rank with confidence. The spins lie 7.9 Å or more apart and hardly couple, so they would be paramagnetic at all but the lowest temperatures.", "The gap depends on the order: in r²SCAN+U and on the same k-points, another state, with opposed spins and no net moment, has a gap that is 0.09 eV wider.", "An order of the f orbitals strains the crystal by up to 0.4% and shifts atoms by up to 0.01 Å, which is averaged out in the structure that is given."]}, "run_times": {"this_property": ["r²SCAN+U single point (9 atoms, 4×4×4 k-mesh, spin-polarised): 69 s on 4 vCPUs (AMD EPYC).", "r²SCAN+U single point, 75 runs (spin-polarised): from 57 s (9 atoms, 4×4×4 k-mesh) to 3.2 min (18 atoms, 32 k-points) on 16 vCPUs (AMD EPYC), summing to 2.7 h.", "PBEsol+U single point, 4 runs (9 atoms, spin-polarised): from 11 s (16 k-points, light settings) to 53 s (3×3×3 k-mesh) on 4 vCPUs (AMD EPYC), summing to 94 s.", "PBEsol+U search for the lowest filling of the orbitals, 2 runs (9 atoms, 2×2×2 k-mesh, spin-polarised, light settings): 11 s to 2.5 min each on 4 vCPUs (AMD EPYC).", "PBEsol+U relaxation (9 atoms, 3×3×3 k-mesh, spin-polarised, 12 steps): 5.3 min on 4 vCPUs (AMD EPYC).", "PBEsol+U relaxation (9 atoms, 5×5×5 k-mesh, spin-polarised, 2 steps): 65 s on 16 vCPUs (AMD EPYC).", "PBEsol+U single point with band energies, 3 runs (9 atoms, 5×5×5 k-mesh, spin-polarised): from 14 s (bands at 34 k-points) to 19 s (bands at 83 k-points) on 16 vCPUs (AMD EPYC), summing to 50 s.", "PBEsol+U DFPT permittivity and Born charges with their ground state (9 atoms, 48 k-points, 96-point k-mesh for the field's response in a reduced basis, 576-point k-mesh for the sum of the electric susceptibility, spin-polarised): 3.4 min on 16 vCPUs (AMD EPYC).", "phonopy, phonon spectrum and thermal properties from given force constants (9 atoms): 3 s on 4 vCPUs (AMD EPYC).", "phonopy, phonon density of states from given force constants (9 atoms): 2 s on 4 vCPUs (AMD EPYC).", "phonopy, phonon dispersion from given force constants (9 atoms): 2 s on 4 vCPUs (AMD EPYC).", "Together these used 45 vCPU-hours."]}}